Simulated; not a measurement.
{"material": "amorphous Ga₈Te₈₀S₁₂", "nominal_atomic_percent": {"Ga": 8.0, "S": 12.0, "Te": 80.0}, "how_its_cells_were_made": "A learned potential (a NEP) cooled 6 melts of about 100 atoms (starting temperature 1200 K) at 0.7 K/ps, under 0.3 GPa, and another, PET-MAD, annealed them. VASP, in r²SCAN+rVV10 without spin, then relaxed each glass's atoms and volume at 0 K. The melts were cooled under a load, which was chosen to bring six trial glasses near their measured densities. So fast a quench leaves more disorder than a real glass has, and the composition may really crystallise or unmix.", "caution": "Some of these results are doubtful; see the notes after them.", "cell": "Number 4 of 6. One cell's values scatter about the glass's.", "atoms_in_the_cell": {"Ga": 8, "S": 12, "Te": 80}, "structure": {"method": "A learned potential's quench, last relaxed in r²SCAN+rVV10 by our DFT code.", "cubic_cell_side_angstrom": 15.027, "positions_angstrom": {"Ga": [[1.04, 3.77, 12.5], [7.8, 2.13, 10.09], [10.57, 1.27, 0.19], [1.76, 0.61, 12.04], [7.69, 2.19, 13.67], [10.59, 3.27, 12.04], [4.62, 2.66, 11.69], [9.84, 14.92, 11.93]], "S": [[7.69, 0.71, 11.88], [9.9, 2.99, 9.89], [11.32, 1.29, 13.0], [12.42, 4.6, 12.38], [8.96, 4.05, 13.4], [5.99, 3.39, 10.05], [8.39, 0.75, 0.3], [12.4, 0.44, 1.25], [5.52, 2.87, 13.81], [0.86, 1.86, 13.65], [3.93, 0.51, 11.55], [2.95, 4.2, 11.35]], "Te": [[3.4, 5.86, 14.96], [10.7, 5.91, 8.55], [9.52, 12.91, 13.5], [8.43, 1.6, 3.56], [5.87, 6.44, 12.55], [14.8, 5.74, 7.31], [12.64, 11.78, 7.57], [14.33, 4.65, 1.48], [1.24, 11.84, 10.18], [8.85, 12.69, 2.08], [13.89, 14.52, 6.43], [13.68, 13.77, 13.32], [3.39, 8.41, 1.28], [14.44, 9.72, 2.72], [6.52, 4.71, 1.3], [9.13, 9.18, 13.71], [5.7, 7.28, 3.78], [14.71, 1.94, 5.11], [5.01, 1.72, 2.5], [6.5, 11.87, 0.73], [5.0, 12.56, 9.52], [6.15, 9.95, 4.62], [14.75, 7.45, 5.0], [2.3, 2.98, 8.67], [5.34, 12.52, 6.52], [1.96, 10.15, 7.39], [2.24, 1.65, 6.19], [13.87, 9.68, 12.05], [11.52, 6.67, 4.12], [7.56, 5.98, 5.36], [12.12, 3.7, 3.3], [5.58, 0.3, 6.7], [12.12, 13.38, 2.34], [1.12, 9.78, 0.5], [0.23, 1.0, 9.87], [10.86, 3.84, 0.73], [1.3, 4.71, 3.36], [7.79, 9.28, 9.63], [1.78, 7.6, 9.65], [2.34, 8.09, 5.58], [4.85, 9.8, 12.63], [11.53, 8.51, 8.05], [10.51, 10.9, 11.88], [12.68, 12.82, 10.3], [11.09, 0.01, 9.64], [1.52, 13.98, 8.36], [4.65, 12.53, 12.51], [4.44, 0.59, 0.0], [3.74, 4.91, 6.89], [9.16, 2.62, 6.04], [7.73, 12.81, 9.65], [12.45, 4.4, 6.93], [13.17, 11.68, 15.0], [14.81, 12.11, 4.15], [1.4, 13.03, 12.82], [12.91, 8.02, 14.26], [6.4, 3.68, 6.56], [2.24, 8.98, 12.2], [2.66, 13.52, 0.97], [8.73, 4.67, 2.82], [9.15, 9.38, 6.61], [2.38, 2.55, 1.8], [5.1, 9.43, 8.7], [0.78, 5.9, 14.13], [4.63, 6.64, 8.96], [2.36, 12.15, 5.37], [14.1, 3.96, 10.72], [4.62, 11.41, 2.74], [13.89, 7.82, 10.01], [7.97, 6.69, 10.72], [11.46, 14.92, 4.97], [6.88, 7.28, 15.0], [8.08, 0.2, 8.08], [11.05, 9.61, 4.48], [9.82, 9.76, 1.94], [10.77, 7.11, 12.71], [7.73, 13.91, 4.32], [1.1, 0.09, 2.73], [10.33, 12.68, 6.31], [10.85, 7.15, 1.41]]}}, "density": {"method": "The volume that VASP's r²SCAN+rVV10 gave after the learned potential's quench.", "known_error": "It was about 4% under the measured density in 32 chalcogenide glasses and films.", "g_per_cm3": 5.46}, "thermal_conductivity": {"method": "Calculated by the harmonic theory of Allen and Feldman, in r²SCAN+rVV10 without spin, by our plane-wave PAW DFT code. That relaxed the cell's atoms again at its volume, to 0.003 eV/Å, and found its force constants by perturbation theory, at 420 eV and Γ. They were interpolated to 4×4×4 wavevectors. The long-ranged forces of the Born charges are left out in this cell, where the filled and empty levels at that k-point, which may be a defect's, lie within 0.5 eV, and the levels there are smeared by 0.05 eV. A mode's diffusivity sums its couplings to the others by the heat flux, and we gave that sum's delta function a Gaussian's standard deviation of 0.29 meV, which is four spacings of the lower half of the modes. The modes have Bose–Einstein statistics, and the structure is frozen at every temperature. Anharmonicity, the long free paths of sound waves, any electrons' heat and a film's interfaces are left out.", "known_error": "It usually reads low, and it failed its check on changes. For about 35 chalcogenide glasses and films at room temperature, it gave a median of about 0.75 of the measured value, and 0.6 to 1.15 for eight in ten. Most bulk selenides read about 0.7, as did Ge₂Sb₂Te₅, the best-measured film, while one laboratory's films and two Te-rich glasses mostly read high. It followed the changes among bulk Ge–Ga–Se glasses, but among like tellurides it did worse than assuming none. Other temperatures are unchecked, and many such glasses soften or crystallise below 600 K.", "cautions": ["Some of these results are doubtful; see the notes after them."], "at_300_k_w_per_m_k": 0.146, "along_x_y_and_z_at_300_k_w_per_m_k": [0.154, 0.144, 0.139], "by_temperature_w_per_m_k": {"100 K": 0.137, "150 K": 0.142, "200 K": 0.144, "250 K": 0.145, "300 K": 0.146, "400 K": 0.146, "500 K": 0.147, "600 K": 0.147}, "notes_on_the_results": {"cautions": ["In this cell, some interpolated modes away from Γ are imaginary, and are left out.", "In this cell, halving or doubling the Gaussian changes the value at 300 K by 16%.", "In this cell, halving or doubling the Gaussian changes the value at 100 K by 18%."]}}, "notes_on_the_results": {"caution": ["Some or all of this glass's cells have partly unmixed, into domains about as wide as a cell. So the values can depend on the cell's size, and needn't be a uniform glass's. "]}, "run_times": ["r²SCAN+rVV10 relaxation, perturbation theory and Allen–Feldman sums in our DFT code (100 atoms): 3,767 s on 16 vCPUs (AMD EPYC)."]}